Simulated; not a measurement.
{"formula": "Pd2PtAs", "space_group": "Cmcm", "property": "orbital make-up of the electronic states", "method": {"name": "r²SCAN, with Löwdin's projections of the states", "program": "our DFT code", "known_error": "In our tests on 61 crystals, our DFT code and VASP agreed within 0.05 eV on a centre and 1 point on a share nine times in ten, but another choice of orbitals often changes a share by 10 to 60% of itself, and typically moves a centre by 0.1 eV, or by 0.3 for an early metal's d and 0.7 for a metal's p."}, "notes": ["Our DFT code projects the states on free atoms' orbitals, made orthogonal by Löwdin's method, and our own script averages over energy, so counts and shares are approximate.", "A shell's centre is the mean energy of the middle 80% of its filled states, over all its element's atoms, and its marks are the means around their 10% and 90% points. Its count includes its share of the bonds, so a formally empty shell has one too.", "Energies are from the Fermi level, and states are counted down to −12 eV, or −17 for As 4s and As 4p. A shell may have gaps between its marks, so its centre is a mean and needn't be a level. Weight in a distant band can pull a mark far out, and the centre too.", "Densities of states are of both spins, and are converged to about 5%, except beside narrow peaks and in dips. Those at the Fermi level are averaged over about 0.1 eV, so beside a steep edge they take in its tail.", "The rest of the states lies in shells that aren't named, such as most elements' outer s, or in no orbital, as between the atoms. Most metals' empty p shells aren't projected on, so their neighbours' counts and shares take in part of that weight.", "These states are calculated without spin–orbit coupling, which would split Pt 5d."], "values": {"filled_shells": {"Pd 4d": {"electrons_per_atom": 9.2, "centre_eV": -3.06, "lower_mark_eV": -5.3, "upper_mark_eV": -1.2}, "Pt 5d": {"electrons_per_atom": 9.0, "centre_eV": -3.22, "lower_mark_eV": -5.7, "upper_mark_eV": -1.3}, "As 4s": {"electrons_per_atom": 1.6, "centre_eV": -12.57, "lower_mark_eV": -13.5, "upper_mark_eV": -4.7}, "As 4p": {"electrons_per_atom": 3.4, "centre_eV": -5.55, "lower_mark_eV": -7.4, "upper_mark_eV": -1.4}}, "states_at_the_fermi_level_per_eV_per_atom": 0.37, "mean_states_per_eV_per_atom_in_ranges_from_the_fermi_level": {"−1.5 to 0 eV": 0.74, "−0.3 to 0 eV": 0.39, "0 to 0.3 eV": 0.37, "0 to 1.5 eV": 0.41}, "shares_at_the_fermi_level_percent": {"Pd 4d": 40, "As 4p": 22, "Pt 5d": 19, "As 4s": 6, "the rest": 13}, "states_at_the_fermi_level_per_eV_per_atom_of_its_element": {"Pd 4d": 0.3, "Pt 5d": 0.29, "As 4s": 0.091, "As 4p": 0.32}}, "structure": {"cell": {"a": 3.824, "b": 8.394, "c": 7.759}, "sites": [["Pd", "8f", 0, 0.1465, 0.0656], ["Pt", "4c", 0, 0.4572, 0.25], ["As", "4c", 0, 0.7633, 0.25]], "relaxed_in": "r²SCAN", "starting_structure": "a calculated one from the Alexandria database"}, "ground_state": {"method": "r²SCAN", "program": "our DFT code", "energy_above_hull_meV_per_atom": 65, "magnetic_order": "none"}, "notes_on_the_results": {"notes": ["Within 1.5 eV of the Fermi level the density of states, per eV and atom and averaged over about 0.1 eV, is highest (1.28) at the lower end of that range. Within 1.5 eV of the Fermi level it is lowest (0.31) at +0.45 eV."]}, "run_times": {"this_property": ["Our DFT code, r²SCAN single point with density of states (8 atoms, 500 k-points, 3,249-point k-mesh for the density of states): 20 s on 16 vCPUs (AMD EPYC)."]}}